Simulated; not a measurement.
{"series": "Loss of Cl from TaCl3Z2 as a radical, in the gas", "what_changes": "the ligand Z, which stays", "about": "These values are gathered from the members' own records, and the series may have further members that aren't given here. A pair of members is compared in the methods that have both. The methods disagree on it if two put it in opposite orders, each by more than any stated margin, and it's otherwise too close to tell if one is within that margin. Signs are counted likewise. A percentage is null where the mean size is within the margin. Agreement between methods doesn't show that they're right.", "quantities": [{"quantity": "the reaction's enthalpy at 298 K, in kJ/mol", "methods_and_checks": ["Single points, in Gaussian bases, on PBE0-D3(BJ) structures, with shared vibrational and spin–orbit terms. CCSD(T) is in a triple-zeta basis, with MP2's correction to quadruple zeta. A member may never have been made. The check that follows covers only the members that are marked as within it. On 30 measured transition metals' bond enthalpies (nearly all to F, Cl or methyl, and none of them to Zr or Hf), ωB97M-V is off by a mean of 18 kJ/mol (4.8%), and passes the marks that were set beforehand."], "members": [{"member": "TaF2Cl3 (Z = F)", "note": "It's within the check.", "ωB97M-V": 382.0, "PBE0-D3(BJ)": 386.6, "r²SCAN-D4": 401.2, "ωB97M(2)": 391.2, "CCSD(T)": 387.0}, {"member": "TaCl3(NH2)2 (Z = NH2, amido)", "note": "It's within the check.", "ωB97M-V": 387.6, "PBE0-D3(BJ)": 388.9, "r²SCAN-D4": 403.1, "ωB97M(2)": 395.0, "CCSD(T)": 389.8}, {"member": "TaCl3(NMe2)2 (Z = NMe2, dimethylamido)", "note": "It's within the check.", "ωB97M-V": 369.7, "PBE0-D3(BJ)": 371.6, "r²SCAN-D4": 382.7, "ωB97M(2)": 377.3, "CCSD(T)": 372.2}, {"member": "TaCl3(OH)2 (Z = OH, hydroxo)", "note": "It's within the check.", "ωB97M-V": 386.3, "PBE0-D3(BJ)": 391.1, "r²SCAN-D4": 404.2, "ωB97M(2)": 393.7, "CCSD(T)": 389.4}, {"member": "TaCl3(OiPr)2 (Z = OiPr, isopropoxo)", "note": "It's within the check.", "ωB97M-V": 402.3, "PBE0-D3(BJ)": 405.7, "r²SCAN-D4": 415.1, "ωB97M(2)": 411.1, "CCSD(T)": 407.3}], "agreement": {"margin": 4.0, "all methods": {"on_each_member's_sign": {"agree": 5, "disagree": 0}, "on_each_pair's_order": {"agree": 7, "disagree": 0, "too_close_to_tell": 3}}, "PBE0-D3(BJ) against ωB97M-V": {"on_each_member's_sign": {"agree": 5, "disagree": 0}, "on_each_pair's_order": {"agree": 8, "disagree": 0, "too_close_to_tell": 2}, "mean_difference": 3.2, "mean_absolute_difference_as_percent_of_the_mean_size": 0.8, "mean_absolute_difference_in_changes_between_members_as_percent_of_their_mean_size": 13.7}, "r²SCAN-D4 against ωB97M-V": {"on_each_member's_sign": {"agree": 5, "disagree": 0}, "on_each_pair's_order": {"agree": 7, "disagree": 0, "too_close_to_tell": 3}, "mean_difference": 15.7, "mean_absolute_difference_as_percent_of_the_mean_size": 4.1, "mean_absolute_difference_in_changes_between_members_as_percent_of_their_mean_size": 25.0}, "ωB97M(2) against ωB97M-V": {"on_each_member's_sign": {"agree": 5, "disagree": 0}, "on_each_pair's_order": {"agree": 7, "disagree": 0, "too_close_to_tell": 3}, "mean_difference": 8.08, "mean_absolute_difference_as_percent_of_the_mean_size": 2.1, "mean_absolute_difference_in_changes_between_members_as_percent_of_their_mean_size": 7.1}, "CCSD(T) against ωB97M-V": {"on_each_member's_sign": {"agree": 5, "disagree": 0}, "on_each_pair's_order": {"agree": 7, "disagree": 0, "too_close_to_tell": 3}, "mean_difference": 3.56, "mean_absolute_difference_as_percent_of_the_mean_size": 0.9, "mean_absolute_difference_in_changes_between_members_as_percent_of_their_mean_size": 11.4}}}, {"quantity": "the length of the bond that breaks, in Å", "methods_and_checks": ["Relaxed in PBE0-D3(BJ), in the DFT code. On 33 measured gas-phase bond lengths, PBE0-D3(BJ) is off by a mean of 0.009 Å (0.5%), and passes the marks that were set beforehand."], "members": [{"member": "TaF2Cl3 (Z = F)", "PBE0-D3(BJ)": 2.264}, {"member": "TaCl3(NH2)2 (Z = NH2, amido)", "PBE0-D3(BJ)": 2.322}, {"member": "TaCl3(NMe2)2 (Z = NMe2, dimethylamido)", "PBE0-D3(BJ)": 2.385}, {"member": "TaCl3(OH)2 (Z = OH, hydroxo)", "PBE0-D3(BJ)": 2.375}, {"member": "TaCl3(OiPr)2 (Z = OiPr, isopropoxo)", "PBE0-D3(BJ)": 2.386}]}]}